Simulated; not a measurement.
{"formula": "LaOCl", "space_group": "P4/nmm", "property": "infrared spectrum", "method": {"name": "r²SCAN, from the harmonic vibrations at Γ and the Born charges", "program": "dft", "known_error": "In our tests of r²SCAN on 200 measured infrared and Raman lines of 41 crystals, half of the frequencies were within 1.6% and nine in ten within 7%, soft ones worst, but no intensity was compared with a measurement."}, "notes": ["By symmetry, the optical modes are 2A1g + B1g + 3Eg, seen in Raman spectra alone; and 2A2u + 2Eu, seen in infrared spectra alone.", "Only a few kinds of bond are examined in naming a mode's motion, so it may also stretch others.", "The lines are at their harmonic, transverse frequencies. Stability away from Γ wasn't calculated. Intensities are areas, averaged over directions and for a mole of the formula as it's written. A relative one has the largest as 100, and is null where symmetry forbids the line. Brackets give the direction of the field that is absorbed. Only the main shares of the kinetic energy are given.", "The remaining notes are on the crystal's structure and ground state.", "The gap in r²SCAN is typically 20 to 30% too narrow, by our tests."], "structure": {"origin_choice": 2, "cell": {"a": 4.119, "c": 6.947}, "sites": [["La", "2c", 0.25, 0.25, 0.1744], ["O", "2a", 0.75, 0.25, 0], ["Cl", "2c", 0.25, 0.25, 0.6317]], "relaxed_in": "r²SCAN", "starting_structure": "a measured one from the Crystallography Open Database"}, "values": {"infrared_active_lines": 4, "strongest_line_cm-1": 296, "its_intensity_km_per_mol": 1238, "total_intensity_km_per_mol": 1894, "highest_polar_longitudinal_frequency_cm-1": 536, "lines": [{"frequency_cm-1": 115, "symmetry": "Eu (⊥ c)", "relative_intensity": 18, "raman_active": false, "kinetic_energy": "Cl 81%, La 19%"}, {"frequency_cm-1": 117, "symmetry": "Eg", "relative_intensity": null, "raman_active": true, "kinetic_energy": "La 98%"}, {"frequency_cm-1": 148, "symmetry": "A2u (∥ c)", "relative_intensity": 12, "raman_active": false, "kinetic_energy": "Cl 78%, La 22%"}, {"frequency_cm-1": 170, "symmetry": "Eg", "relative_intensity": null, "raman_active": true, "kinetic_energy": "Cl 98%"}, {"frequency_cm-1": 179, "symmetry": "A1g", "relative_intensity": null, "raman_active": true, "kinetic_energy": "La 58%, Cl 42%"}, {"frequency_cm-1": 210, "symmetry": "A1g", "relative_intensity": null, "raman_active": true, "kinetic_energy": "Cl 58%, La 42%"}, {"frequency_cm-1": 296, "symmetry": "Eu (⊥ c)", "relative_intensity": 100, "raman_active": false, "kinetic_energy": "O 91%", "motion": "stretches La–O"}, {"frequency_cm-1": 318, "symmetry": "B1g", "relative_intensity": null, "raman_active": true, "kinetic_energy": "O 100%", "motion": "stretches La–O"}, {"frequency_cm-1": 421, "symmetry": "Eg", "relative_intensity": null, "raman_active": true, "kinetic_energy": "O 100%", "motion": "stretches La–O"}, {"frequency_cm-1": 464, "symmetry": "A2u (∥ c)", "relative_intensity": 23, "raman_active": false, "kinetic_energy": "O 91%", "motion": "stretches La–O"}]}, "ground_state": {"method": "r²SCAN", "program": "dft", "energy_above_hull_meV_per_atom": 0, "magnetic_order": "none"}, "notes_on_the_results": {"notes": ["The Born charges, as means over directions and each element's atoms, are 4.11 for La, −2.71 for O and −1.40 for Cl."]}, "run_times": {"this_property": ["r²SCAN DFPT Γ-point phonons, permittivity and Born charges with their ground state (6 atoms, 72 k-points, further k-points of its own for the field's response): 35 s on 4 vCPUs (Intel Xeon)."]}}